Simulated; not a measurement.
{"formula": "SrPdAsO6", "space_group": "P312", "property": "Bader charges", "method": {"name": "r²SCAN, with Bader's analysis of the density", "program": "our DFT code", "known_error": "In our tests on over 100 crystals, our DFT code's and VASP's mean charges of an element differed by 0.01 e in the median, and by about 0.3 e at most, in perchlorates, where our DFT code's match a calculation with all the electrons."}, "notes": ["A Bader charge is not an oxidation state: in a salt it's usually smaller, and in an alloy it also counts how the atoms share the space.", "Our own script averages the atoms' charges, and gives any maximum of the density on a bond between two like atoms of a non-metal or metalloid to those atoms.", "Electrons between the atoms, as in an electride, count as an atom's unless the density has a maximum there.", "The remaining notes are on the crystal's structure and ground state.", "Without a U, r²SCAN can turn an insulating oxide or halide with moments into a metal.", "r²SCAN can give a metal moments that are too large, or that the real one lacks, and can choose the wrong order."], "caution": "The crystal's structure or ground state is in some doubt; see the notes after the results.", "values": {"mean_charges_e": {"Sr": 1.71, "Pd": 1.61, "As": 2.86, "O": -1.03}, "mean_basin_volumes_Å3": {"Sr": 17.6, "Pd": 10.7, "As": 5.8, "O": 14.1}}, "structure": {"cell": {"a": 5.03, "c": 5.432}, "sites": [["Sr", "1a", 0, 0, 0], ["Pd", "1d", "1/3", "2/3", 0.5], ["As", "1f", "2/3", "1/3", 0.5], ["O", "6l", 0.3853, 0.0206, 0.6939]], "relaxed_in": "r²SCAN", "starting_structure": "a calculated one from the Alexandria database"}, "ground_state": {"method": "r²SCAN", "program": "our DFT code", "energy_above_hull_meV_per_atom": 96, "magnetic_order": "ferromagnetic", "kind_of_order_is_decided_in_this_method": false}, "notes_on_the_results": {"notes": ["The remaining notes are on the crystal's structure and ground state.", "The magnetic order is undecided, since the lowest states are too close to rank with confidence.", "The Pd ions lie on a symmetry axis and, by a rough count from the net moment, may have their d level partly filled. Uniform strains that split it led to no clearly lower state, but no run started from a Jahn–Teller distortion that alternates from ion to ion. So r²SCAN could have missed a gap that needs such a distortion, or an order of the orbitals or charges."]}, "run_times": {"this_property": ["Our DFT code, r²SCAN single point with Bader charges (9 atoms, 10×10×10 k-mesh, spin-polarised): 32 s on 16 vCPUs (AMD EPYC)."]}}